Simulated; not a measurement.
{"material": "amorphous SiO₂/largely crystalline HfO₂ with an oxide layer of 75% Li and 25% Th", "family": "dipole layers between amorphous silica and largely crystalline hafnia", "design": {"dopant": "Th", "codopant": "Li", "share": 75}, "added_cations_1e14_per_cm2": {"Li": 5.44, "Th": 1.81}, "method": "Learned potentials made this structure. NEP89 quenched the two films, and PET-MAD relaxed them, and then, with every mass set to 25 u, melted the middle of the stack at 5000 K, held it at 3200 K for 4.5 ps, cooled it to 1400 K in 9 ps and then to 100 K, and relaxed it. r²SCAN at 500 eV (PAW, Γ point, dipole correction) then relaxed it for up to 12 steps, towards 0.12 eV/Å. Atoms tagged 0 stayed where the potentials put them, and those tagged 2 moved as one body. The undoped stacks' and crystalline oxides' values were calculated beforehand in the DFT code, with the same PAW files. A threshold shift is the vacuum step of a blank, which is the same stack with a layer of HfO₂, less this stack's.", "check_against_measurements": "This method missed its check: for six elements, differences between mean shifts were 0.32 V off, where 0.25 was allowed and predicting no change gives 0.44. That supports a large change's direction, and not its size. The other quantities are unchecked. No measured shift was compared for Li. No measured shift was compared for Th.", "limits": "There is no silicon channel, gate metal or fixed charge, and the layer was put at the interface by hand. The potentials have no explicit long-range electrostatics. PET-MAD's energies favour large dipoles more than r²SCAN's do, so it probably exaggerates differences between layers. The slab's free faces can set its gap. The melt's height is fixed by an assumed volume for each oxide, which the added thickness mostly repeats.", "note": "This is one small glass. Its step scatters from glass to glass by 0.6 to 1.2 V, depending on the layer, so only the mean of many is a prediction. A state's shares are as the DFT code divides it among the atoms, and another division would give other shares.", "zero_of_the_shifts": "The blank only adds HfO₂ to HfO₂, which should shift nothing, yet its vacuum step lies 0.26 ± 0.05 V from that of the stack with no layer, for an unknown cause. So the zero of these shifts is unsure by about that much, and those from the blank were mostly more negative than the measured ones.", "threshold_shift_of_all_cells_V": {"mean": -0.895, "standard_error": 0.072, "cells": 128, "mean_from_the_stack_with_no_layer": -0.631}, "r2SCAN": {"vacuum_step_hafnia_less_silica_eV": -1.332, "slab_gap_eV": 4.033, "highest_filled_state_shares": {"O": 0.94, "Si": 0.02, "Hf": 0.02, "Li": 0.02, "Th": 0.01}, "lowest_empty_state_shares": {"O": 0.39, "Si": 0.0, "Hf": 0.61, "Li": 0.0, "Th": 0.0}, "threshold_shift_V": -0.034, "largest_force_left_eV_per_angstrom": 0.165, "dopants": {"Li": {"effective_coordination_number": 3.35, "oxygen_bond_angstrom": 1.953, "share_of_its_oxygens_on_Si": 0.65, "share_of_its_oxygens_on_Hf": 0.5}, "Th": {"effective_coordination_number": 5.96, "oxygen_bond_angstrom": 2.383, "share_of_its_oxygens_on_Si": 0.31, "share_of_its_oxygens_on_Hf": 0.77}}, "Si_O_Si_bridges": 43, "oxygens_on_one_Si": 10, "O_O_bonds": 0}, "structure_from_the_learned_potentials": {"cell_angstrom": [10.5, 10.5, 28.0], "elements": "O O O O O Si Si O Si Si Si Si O O O O O O Si O O O Si O Si Si O Si Si O O O O O O Si O O O O Si O O O O Si Si Si O O O Si Si Si O O O O O O O Si O O O Si O O Si Si O O Hf O O O Hf Hf O O O O Hf O O Hf O O Hf O Hf O O O Hf O O O O O Hf Hf O O O O O O O Hf O O O O O O O Hf Hf Hf Hf O O O O O Hf O O Hf Hf O O Hf Hf O O Hf Hf O Hf Hf O O O O O O Li Li O O Li Th Li Th Li Li O", "tags": "000111011101001011000011101100111010001100010100101011000010011110001111122112112121112111222211122221122222211211121122211122222212112112111221111111111111111", "positions_angstrom": [[0.65, 7.372, 8.792], [7.923, 1.244, 9.021], [8.606, 9.774, 6.008], [10.081, 3.126, 13.087], [3.303, 9.302, 10.051], [7.289, 7.356, 10.063], [7.054, 9.508, 6.451], [6.522, 6.86, 13.582], [8.036, 2.886, 9.431], [6.728, 5.638, 12.585], [3.577, 5.791, 7.383], [4.49, 8.426, 10.805], [9.646, 9.429, 8.316], [1.666, 3.479, 5.456], [8.817, 7.98, 10.31], [0.365, 2.667, 7.554], [9.977, 5.604, 11.977], [4.203, 6.846, 10.557], [6.63, 6.561, 7.186], [2.725, 1.775, 7.078], [2.504, 6.864, 6.784], [7.392, 6.573, 8.631], [4.22, 3.77, 12.35], [2.102, 0.503, 11.765], [6.078, 1.833, 11.15], [6.426, 0.661, 8.758], [5.574, 0.663, 10.135], [9.319, 4.113, 12.08], [10.016, 9.482, 6.748], [9.395, 3.806, 5.683], [9.098, 3.438, 10.559], [1.848, 6.111, 11.313], [6.081, 8.438, 10.264], [0.58, 0.2, 6.565], [7.299, 1.306, 12.032], [1.262, 1.297, 7.567], [8.175, 3.65, 7.996], [7.003, 2.709, 5.757], [6.587, 3.083, 10.225], [3.397, 5.646, 15.352], [0.353, 3.848, 6.407], [1.536, 0.612, 8.996], [5.041, 6.431, 7.475], [3.644, 4.283, 10.955], [3.737, 4.37, 6.637], [2.379, 4.613, 14.667], [5.783, 1.675, 6.066], [3.136, 2.977, 6.072], [7.87, 4.475, 12.832], [4.432, 2.27, 5.339], [4.829, 2.268, 12.107], [7.929, 3.869, 6.41], [3.094, 5.706, 10.396], [1.953, 10.236, 10.369], [6.676, 9.743, 8.024], [6.801, 7.912, 6.281], [5.627, 1.62, 7.701], [6.175, 0.134, 5.624], [5.412, 4.709, 12.892], [0.434, 5.36, 7.024], [0.163, 8.031, 6.331], [10.164, 8.467, 9.488], [0.575, 9.277, 10.548], [7.04, 6.142, 11.096], [4.448, 8.77, 12.37], [0.928, 6.899, 7.237], [2.892, 5.455, 8.814], [7.207, 5.324, 6.299], [7.457, 0.387, 13.415], [0.83, 6.322, 12.572], [3.148, 3.682, 13.529], [1.229, 5.433, 13.886], [5.493, 8.561, 14.134], [1.551, 10.451, 20.648], [10.296, 8.056, 22.658], [6.84, 6.367, 19.077], [6.632, 7.61, 17.424], [3.299, 1.368, 21.131], [3.317, 6.243, 18.871], [3.073, 3.674, 18.384], [6.8, 10.498, 22.603], [3.745, 8.338, 15.136], [10.297, 6.616, 21.135], [6.823, 8.46, 15.663], [4.954, 3.458, 16.649], [8.561, 5.125, 18.506], [5.047, 7.731, 20.844], [3.301, 0.716, 18.811], [1.391, 10.419, 18.47], [6.788, 1.22, 18.999], [5.048, 9.204, 22.233], [8.559, 5.203, 20.649], [3.298, 10.499, 22.604], [8.545, 7.729, 20.847], [3.275, 1.957, 16.501], [7.073, 9.242, 18.488], [6.827, 3.886, 18.499], [6.794, 8.057, 22.661], [5.048, 2.482, 20.841], [6.799, 5.247, 22.603], [5.048, 3.954, 22.232], [1.442, 4.869, 18.524], [8.567, 6.662, 17.137], [10.301, 5.248, 22.608], [3.298, 5.249, 22.606], [3.299, 8.059, 22.659], [8.559, 10.451, 20.649], [1.55, 5.201, 20.649], [10.3, 10.497, 22.606], [10.462, 7.6, 17.245], [8.51, 1.23, 16.998], [8.548, 2.48, 20.846], [4.706, 8.536, 17.781], [10.337, 1.132, 19.092], [10.19, 3.986, 17.987], [1.547, 7.729, 20.848], [5.187, 0.982, 16.903], [3.341, 7.203, 16.841], [3.296, 6.619, 21.133], [6.796, 6.618, 21.135], [1.548, 9.204, 22.234], [5.219, 6.135, 17.003], [7.927, 3.605, 15.949], [0.339, 0.747, 14.267], [5.053, 10.455, 20.648], [10.3, 2.807, 22.656], [8.548, 9.203, 22.233], [6.796, 2.808, 22.657], [1.551, 2.48, 20.844], [1.55, 3.953, 22.233], [8.616, 0.081, 18.587], [3.3, 2.807, 22.658], [1.915, 8.759, 17.264], [4.852, 4.753, 18.461], [6.797, 1.37, 21.133], [10.314, 6.342, 19.061], [1.45, 6.206, 16.997], [8.551, 3.953, 22.233], [5.193, 10.326, 18.514], [10.293, 8.541, 15.545], [6.762, 2.438, 17.089], [10.299, 1.366, 21.132], [5.049, 5.204, 20.647], [1.404, 1.094, 16.885], [0.714, 7.87, 12.991], [5.908, 10.497, 13.819], [8.3, 9.552, 13.207], [10.104, 9.19, 18.408], [9.672, 8.838, 12.19], [4.01, 0.73, 13.109], [8.033, 1.484, 14.444], [3.186, 0.843, 14.907], [0.799, 1.658, 12.601], [1.605, 9.569, 14.594], [7.388, 3.194, 14.124], [9.939, 2.367, 15.495], [8.545, 8.566, 14.773], [5.14, 5.0, 15.467], [1.854, 3.454, 15.695]]}, "structure_after_r2SCAN": {"cell_angstrom": [10.5, 10.5, 28.0], "elements": "O O O O O Si Si O Si Si Si Si O O O O O O Si O O O Si O Si Si O Si Si O O O O O O Si O O O O Si O O O O Si Si Si O O O Si Si Si O O O O O O O Si O O O Si O O Si Si O O Hf O O O Hf Hf O O O O Hf O O Hf O O Hf O Hf O O O Hf O O O O O Hf Hf O O O O O O O Hf O O O O O O O Hf Hf Hf Hf O O O O O Hf O O Hf Hf O O Hf Hf O O Hf Hf O Hf Hf O O O O O O Li Li O O Li Th Li Th Li Li O", "tags": "000111011101001011000011101100111010001100010100101011000010011110001111122112112121112111222211122221122222211211121122211122222212112112111221111111111111111", "positions_angstrom": [[0.65, 7.372, 8.792], [7.923, 1.244, 9.021], [8.606, 9.774, 6.008], [9.993, 2.929, 13.133], [3.304, 9.194, 9.961], [7.296, 7.29, 10.082], [7.054, 9.508, 6.451], [6.549, 6.738, 13.39], [8.054, 2.866, 9.417], [6.703, 5.461, 12.464], [3.577, 5.791, 7.383], [4.455, 8.339, 10.8], [9.646, 9.429, 8.316], [1.666, 3.479, 5.456], [8.815, 7.946, 10.32], [0.365, 2.667, 7.554], [10.0, 5.418, 11.979], [4.192, 6.748, 10.626], [6.63, 6.561, 7.186], [2.725, 1.775, 7.078], [2.504, 6.864, 6.784], [7.392, 6.573, 8.631], [4.234, 3.585, 12.203], [2.232, 0.435, 11.684], [6.189, 1.772, 11.163], [6.426, 0.661, 8.758], [5.645, 0.603, 10.162], [9.323, 3.941, 12.076], [10.016, 9.482, 6.748], [9.395, 3.806, 5.683], [9.154, 3.334, 10.535], [1.913, 5.744, 11.343], [6.072, 8.347, 10.327], [0.58, 0.2, 6.565], [7.447, 1.299, 12.024], [1.262, 1.297, 7.567], [8.175, 3.65, 7.996], [7.003, 2.709, 5.757], [6.625, 3.053, 10.24], [3.606, 5.17, 15.035], [0.353, 3.848, 6.407], [1.536, 0.612, 8.996], [5.041, 6.431, 7.475], [3.831, 4.117, 10.755], [3.737, 4.37, 6.637], [2.405, 4.272, 14.482], [5.783, 1.675, 6.066], [3.136, 2.977, 6.072], [7.856, 4.338, 12.788], [4.432, 2.27, 5.339], [4.91, 2.117, 12.092], [7.929, 3.869, 6.41], [3.167, 5.55, 10.384], [1.99, 10.179, 10.31], [6.676, 9.743, 8.024], [6.801, 7.912, 6.281], [5.627, 1.62, 7.701], [6.175, 0.134, 5.624], [5.362, 4.578, 12.82], [0.434, 5.36, 7.024], [0.163, 8.031, 6.331], [10.151, 8.455, 9.488], [0.58, 9.27, 10.536], [7.068, 5.974, 10.992], [4.33, 8.734, 12.349], [0.928, 6.899, 7.237], [2.892, 5.455, 8.814], [7.207, 5.324, 6.299], [7.484, 0.373, 13.397], [0.876, 6.086, 12.541], [2.99, 3.433, 13.191], [1.231, 5.236, 13.905], [5.606, 8.395, 14.018], [1.838, 9.663, 20.248], [10.583, 7.268, 22.258], [7.082, 5.57, 18.635], [6.944, 6.931, 17.022], [3.586, 0.58, 20.732], [3.615, 5.534, 18.496], [3.431, 2.974, 17.943], [7.087, 9.71, 22.203], [3.919, 7.931, 14.971], [10.584, 5.828, 20.735], [6.985, 8.216, 15.503], [5.314, 2.821, 16.202], [8.821, 4.332, 17.986], [5.334, 6.943, 20.444], [3.601, 0.04, 18.45], [1.673, 9.724, 18.138], [7.105, 0.458, 18.576], [5.335, 8.416, 21.833], [8.846, 4.414, 20.249], [3.585, 9.71, 22.204], [8.832, 6.94, 20.447], [3.668, 1.394, 16.339], [7.357, 8.456, 18.24], [7.048, 3.08, 18.196], [7.081, 7.269, 22.261], [5.335, 1.694, 20.441], [7.086, 4.459, 22.204], [5.335, 3.166, 21.832], [1.777, 4.193, 18.12], [8.833, 6.038, 16.727], [10.588, 4.459, 22.208], [3.585, 4.461, 22.206], [3.586, 7.27, 22.259], [8.846, 9.663, 20.249], [1.837, 4.413, 20.249], [10.587, 9.708, 22.206], [10.709, 6.964, 16.904], [8.829, 0.455, 16.606], [8.836, 1.692, 20.446], [4.989, 7.818, 17.525], [10.592, 0.406, 18.69], [10.596, 3.175, 17.726], [1.834, 6.941, 20.448], [5.446, 0.312, 16.572], [3.604, 6.61, 16.553], [3.584, 5.831, 20.734], [7.083, 5.83, 20.735], [1.836, 8.416, 21.834], [5.537, 5.495, 16.56], [8.511, 3.287, 16.172], [0.508, 0.415, 14.068], [5.34, 9.667, 20.248], [10.587, 2.019, 22.256], [8.836, 8.414, 21.834], [7.084, 2.02, 22.257], [1.838, 1.691, 20.444], [1.838, 3.165, 21.833], [8.902, -0.707, 18.207], [3.588, 2.019, 22.258], [2.174, 8.117, 16.981], [5.258, 4.103, 18.048], [7.084, 0.582, 20.733], [10.567, 5.573, 18.639], [1.711, 5.603, 16.662], [8.839, 3.165, 21.833], [5.507, 9.595, 18.167], [10.481, 8.211, 15.411], [7.077, 1.694, 16.657], [10.587, 0.578, 20.732], [5.336, 4.416, 20.247], [1.716, 0.462, 16.569], [0.833, 7.658, 12.849], [5.978, 10.302, 13.59], [8.506, 9.662, 13.253], [10.415, 8.431, 18.21], [9.818, 8.856, 12.212], [4.044, 0.42, 12.782], [7.716, 1.474, 14.592], [3.422, 0.467, 14.638], [0.899, 1.505, 12.535], [1.843, 9.245, 14.43], [8.079, 3.28, 14.304], [10.376, 1.874, 15.565], [8.752, 8.657, 14.77], [5.259, 4.397, 15.033], [1.994, 3.077, 15.526]]}, "run_times": ["melt and quench of 2 cells with the learned potential PET-MAD, 64 runs (159 atoms): 2,558 to 6,768 s each on 4 vCPUs (AMD EPYC, Intel Xeon).", "r²SCAN relaxation, 128 runs (159 atoms): 116 to 1,027 s each on 16 vCPUs (AMD EPYC, Intel Xeon).", "HSE06 single point, 4 runs (159 atoms): 545 to 753 s each on 16 vCPUs (Intel Xeon)."]}